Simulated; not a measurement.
{"material": "Ru(0001) on OsO₂(110) (rutile structure)", "family": "metal films on ceramics with which they would react", "design": {"metal": "Ru(0001)", "substrate": "OsO2(110)"}, "interface": "Ru(0001) on OsO₂(110) (rutile structure)", "metal_structure": "hcp", "model": "A clean film on a clean face, at 0 K. It is strained to a common cell with at least six of its atoms to a layer, and never to a smaller one or a multiple of that, even where the two lattices match, so it usually meets the face at many different sites. The work of adhesion is the work to part them, or twice the metal's surface energy if that is less. The contact angle follows from it by the Young–Dupré equation.", "method": "r²SCAN+rVV10 with PAW at 450 eV, in the DFT code. The learned potential PET-MAD searched for the face's reconstruction and the film's placing, and DFT relaxed the lowest that it found, with the ceramic's lower half held and the film's outer layers rigid. There is no dipole correction. Each material's crystal and surface energy, and an insulator's band edges, were calculated once beforehand, and aren't among this design's timed runs.", "check_against_measurements": {"summary": "This method failed its check. On 45 pairs that would react, changes in the work of adhesion were 1.3 J/m² from those of liquid drops, mostly read at second hand, where 0.45 was allowed and predicting none gives 0.94. Under half of the large changes had the right sign. The drops' works were divided by 0.78, for temperature. A real drop lies on the products of its reaction, while this film lies on the unreacted crystal. The angle was not scored, and the height and any barrier are unchecked.", "properties": {}}, "caution": "Some of these results are doubtful; see the notes after them.", "work_of_adhesion_J_per_m2": 2.79, "work_to_part_J_per_m2": 2.79, "work_to_part_before_sides_relax_J_per_m2": 3.83, "work_to_part_by_PET_MAD_J_per_m2": 1.91, "given_back_as_sides_relax_J_per_m2": {"film": 0.14, "ceramic": 0.89}, "contact_angle_degrees": 98, "metal_surface_energy_J_per_m2": 3.24, "ceramic_surface_energy_mean_of_both_faces_J_per_m2": 2.04, "first_layer_above_highest_ceramic_atom_angstrom": 1.56, "first_layer_to_nearest_ceramic_atom": {"Ru–O": {"least_angstrom": 2.03, "mean_angstrom": 2.34, "film_atoms": 10, "film_atoms_near_the_least": 7, "near_means_within_angstrom": 0.35}, "Ru–Os": {"least_angstrom": 2.68, "mean_angstrom": 2.86, "film_atoms": 10, "film_atoms_near_the_least": 8, "near_means_within_angstrom": 0.35}}, "in_the_top_angstrom_of_a_cell_of_the_bare_face": "1 O", "area_angstrom2": 60.3, "film_principal_strains": [-0.0012, -0.041], "angle_as_laid_between_film_shortest_in_plane_bond_and_face_shortest_repeat_degrees": 13.9, "k_mesh": [4, 3, 1], "crystals": ["OsO₂ is indexed in P42/mnm, with a = 4.453 Å, c = 3.190 Å, as DFT relaxed it. It started from the Crystallography Open Database's entry 9007542, which PET-MAD relaxed first."], "structure_relaxed_by_PET_MAD": {"cell_angstrom": [[-6.298, 3.19, 0.0], [-6.298, -6.381, 0.0], [0.0, 0.0, 27.567]], "elements": ["O", "O", "O", "Os", "Os", "Os", "Os", "Os", "Os", "O", "O", "O", "O", "O", "O", "O", "O", "O", "O", "O", "O", "Os", "Os", "Os", "Os", "Os", "Os", "O", "O", "O", "O", "O", "O", "O", "O", "O", "O", "O", "O", "Os", "Os", "Os", "Os", "Os", "Os", "O", "O", "O", "O", "O", "O", "O", "O", "O", "Ru", "Ru", "Ru", "Ru", "Ru", "Ru", "Ru", "Ru", "Ru", "Ru", "Ru", "Ru", "Ru", "Ru", "Ru", "Ru", "Ru", "Ru", "Ru", "Ru", "Ru", "Ru", "Ru", "Ru", "Ru", "Ru", "Ru", "Ru", "Ru", "Ru", "Ru", "Ru", "Ru", "Ru", "Ru", "Ru", "Ru", "Ru", "Ru", "Ru"], "positions_angstrom": [[-9.45, -3.189, 5.5], [-3.152, 0.001, 5.5], [-3.152, -3.189, 5.5], [-6.301, -3.189, 6.724], [-0.003, 0.001, 6.724], [-6.301, 0.001, 6.724], [-9.45, -1.594, 6.574], [-3.152, 1.596, 6.574], [-3.152, -1.594, 6.574], [-5.106, -4.784, 6.613], [-5.106, 1.596, 6.613], [-5.106, -1.594, 6.613], [-7.496, -1.594, 6.614], [-7.496, -4.784, 6.614], [-7.496, 1.596, 6.614], [-9.449, -3.189, 7.866], [-3.151, 0.001, 7.866], [-3.151, -3.189, 7.866], [-6.298, -3.19, 8.607], [-0.0, 0.0, 8.607], [-6.298, 0.0, 8.607], [-9.447, -3.19, 9.802], [-3.149, 0.0, 9.802], [-3.149, -3.19, 9.802], [-6.298, -1.595, 9.802], [-6.298, -4.786, 9.802], [-6.298, 1.595, 9.802], [-8.239, -1.595, 9.802], [-8.239, -4.786, 9.802], [-1.941, -1.595, 9.802], [-10.654, -1.595, 9.802], [-4.356, 1.595, 9.802], [-4.356, -1.595, 9.802], [-6.294, -3.195, 11.061], [0.009, 0.005, 11.072], [-6.302, 0.0, 11.05], [-9.425, -3.16, 11.747], [-3.157, 0.033, 11.691], [-3.179, -3.237, 11.721], [-6.276, -3.189, 13.128], [-0.042, -0.038, 13.193], [-6.282, 0.024, 13.117], [-9.431, -1.591, 13.0], [-3.138, 1.603, 12.895], [-3.168, -1.588, 12.804], [-5.099, -4.818, 13.086], [-5.078, 1.611, 12.947], [-5.097, -1.565, 12.906], [-7.48, -1.574, 13.033], [-7.489, -4.804, 12.966], [-7.54, 1.57, 12.915], [-9.107, -3.246, 14.131], [-3.123, -0.046, 14.047], [-3.37, -3.059, 14.098], [-6.173, 1.469, 15.51], [-8.703, 0.816, 15.76], [-9.359, -1.687, 15.764], [-10.6, 2.806, 15.698], [-11.245, 0.197, 15.532], [-11.869, -2.373, 15.634], [-13.09, 2.163, 15.608], [-13.734, -0.365, 15.54], [-8.041, 3.37, 15.587], [-16.265, -1.057, 15.718], [-6.61, 2.953, 17.744], [-9.123, 2.32, 17.77], [-9.774, -0.242, 17.804], [-11.049, 4.215, 17.76], [-11.672, 1.654, 17.722], [-12.296, -0.864, 17.702], [-7.218, 0.394, 17.746], [-14.161, 1.014, 17.777], [-14.787, -1.533, 17.75], [-10.408, -2.803, 17.792], [-6.186, 1.467, 19.939], [-8.706, 0.829, 19.939], [-9.335, -1.723, 19.939], [-10.595, 2.744, 19.939], [-11.225, 0.191, 19.939], [-11.854, -2.361, 19.939], [-13.114, 2.105, 19.939], [-13.744, -0.447, 19.939], [-8.076, 3.382, 19.939], [-16.263, -1.085, 19.939], [-6.606, 2.956, 22.067], [-9.126, 2.318, 22.067], [-9.755, -0.234, 22.067], [-11.015, 4.232, 22.067], [-11.645, 1.68, 22.067], [-12.274, -0.872, 22.067], [-7.236, 0.404, 22.067], [-14.164, 1.042, 22.067], [-14.794, -1.51, 22.067], [-10.385, -2.786, 22.067]]}, "structure_relaxed_by_DFT": {"cell_angstrom": [[-6.298, 3.19, 0.0], [-6.298, -6.381, 0.0], [0.0, 0.0, 27.567]], "elements": ["O", "O", "O", "Os", "Os", "Os", "Os", "Os", "Os", "O", "O", "O", "O", "O", "O", "O", "O", "O", "O", "O", "O", "Os", "Os", "Os", "Os", "Os", "Os", "O", "O", "O", "O", "O", "O", "O", "O", "O", "O", "O", "O", "Os", "Os", "Os", "Os", "Os", "Os", "O", "O", "O", "O", "O", "O", "O", "O", "O", "Ru", "Ru", "Ru", "Ru", "Ru", "Ru", "Ru", "Ru", "Ru", "Ru", "Ru", "Ru", "Ru", "Ru", "Ru", "Ru", "Ru", "Ru", "Ru", "Ru", "Ru", "Ru", "Ru", "Ru", "Ru", "Ru", "Ru", "Ru", "Ru", "Ru", "Ru", "Ru", "Ru", "Ru", "Ru", "Ru", "Ru", "Ru", "Ru", "Ru"], "positions_angstrom": [[-9.45, -3.189, 5.5], [-3.152, 0.001, 5.5], [-3.152, -3.189, 5.5], [-6.301, -3.189, 6.724], [-0.003, 0.001, 6.724], [-6.301, 0.001, 6.724], [-9.45, -1.594, 6.574], [-3.152, 1.596, 6.574], [-3.152, -1.594, 6.574], [-5.106, -4.784, 6.613], [-5.106, 1.596, 6.613], [-5.106, -1.594, 6.613], [-7.496, -1.594, 6.614], [-7.496, -4.784, 6.614], [-7.496, 1.596, 6.614], [-9.449, -3.189, 7.866], [-3.151, 0.001, 7.866], [-3.151, -3.189, 7.866], [-6.298, -3.19, 8.607], [-0.0, 0.0, 8.607], [-6.298, 0.0, 8.607], [-9.447, -3.19, 9.802], [-3.149, 0.0, 9.802], [-3.149, -3.19, 9.802], [-6.298, -1.595, 9.802], [-6.298, -4.786, 9.802], [-6.298, 1.595, 9.802], [-8.239, -1.595, 9.802], [-8.239, -4.786, 9.802], [-1.941, -1.595, 9.802], [-10.654, -1.595, 9.802], [-4.356, 1.595, 9.802], [-4.356, -1.595, 9.802], [-6.293, -3.194, 11.032], [0.011, 0.004, 11.039], [-6.297, -0.003, 11.037], [-9.4, -3.166, 11.709], [-3.133, -0.008, 11.683], [-3.168, -3.227, 11.714], [-6.274, -3.193, 13.12], [-0.007, -0.04, 13.215], [-6.248, 0.017, 13.184], [-9.427, -1.606, 12.931], [-3.11, 1.59, 12.83], [-3.144, -1.602, 12.842], [-5.079, -4.809, 13.027], [-5.041, 1.618, 12.943], [-5.077, -1.577, 12.93], [-7.479, -1.586, 13.01], [-7.477, -4.817, 12.961], [-7.506, 1.554, 12.948], [-9.189, -3.271, 14.077], [-3.106, -0.003, 14.022], [-3.366, -3.132, 14.075], [-6.21, 1.511, 15.529], [-8.733, 0.867, 15.694], [-9.394, -1.667, 15.758], [-10.667, 2.862, 15.642], [-11.288, 0.213, 15.531], [-11.925, -2.339, 15.649], [-13.119, 2.192, 15.618], [-13.769, -0.341, 15.545], [-8.078, 3.4, 15.609], [-16.292, -0.982, 15.756], [-6.642, 3.005, 17.76], [-9.158, 2.356, 17.748], [-9.797, -0.187, 17.786], [-11.079, 4.251, 17.761], [-11.691, 1.696, 17.718], [-12.322, -0.821, 17.727], [-7.266, 0.445, 17.723], [-14.194, 1.061, 17.779], [-14.821, -1.492, 17.772], [-10.444, -2.75, 17.788], [-6.216, 1.511, 19.907], [-8.736, 0.873, 19.907], [-9.365, -1.68, 19.907], [-10.625, 2.787, 19.907], [-11.255, 0.235, 19.907], [-11.884, -2.318, 19.907], [-13.144, 2.149, 19.907], [-13.774, -0.403, 19.907], [-8.106, 3.425, 19.907], [-16.293, -1.041, 19.907], [-6.636, 3.0, 22.035], [-9.156, 2.362, 22.035], [-9.785, -0.191, 22.035], [-11.045, 4.276, 22.035], [-11.675, 1.724, 22.035], [-12.304, -0.829, 22.035], [-7.266, 0.447, 22.035], [-14.194, 1.085, 22.035], [-14.824, -1.467, 22.035], [-10.415, -2.743, 22.035]]}, "notes_on_the_results": {"known_limit": "There is no Hubbard U, and no spin unless the metal is a magnet, so the oxide's metal ions at the cut face may be poorly described. ", "warnings": ["By PET-MAD's energies of known phases, these two would react, by 0.09 eV an atom. This is their contact before any new phase has grown."]}, "run_times": ["search of a film's placings with PET-MAD (94 atoms): 66 s on 16 vCPUs (AMD EPYC).", "r²SCAN+rVV10 relaxation of a slab, 5 runs (40 to 94 atoms): 34 to 289 s each on 16 vCPUs (AMD EPYC, Intel Xeon)."]}